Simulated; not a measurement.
{"formula": "Ag2Zr(SeO3)2F2", "space_group": "Cmce", "property": "point defect", "of": {"defect": "O vacancy", "site": ["O", "16g", 0.183, 0.0741, 0.491]}, "method": {"name": "DD-RSH-CAM supercell at one k-point, with the atoms held where r²SCAN left them after a search in PBEsol, and corrected for its size", "program": "VASP 6.6.1, with our DFT code for the band gap and the permittivities, and pydefect 0.10.1 for the correction", "known_error": "Seven anion vacancies' levels were 0.2 eV from measured ones on average."}, "notes": ["VASP then ran DD-RSH-CAM on three of the defect's structures and on the perfect cell, with the atoms held. Those are the states that were stable in r²SCAN or might become so, and the hybrid hasn't tested any other charge. The valence-band top is the perfect cell's highest level, moved by r²SCAN's step from its k-point to the true top, and the gap of 5.5 eV is DD-RSH-CAM's by our DFT code. DD-RSH-CAM's share of exact exchange falls from 100% at short range to 26% at long range, which is the inverse of the crystal's electronic permittivity, and is half way between at 0.4 Å. Where a band edge is made of d levels whose shell isn't full, DD-RSH-CAM's gap can be far too wide: by 1 to 3 eV in the monoxides from MnO to NiO (Liu et al., 2020, J. Phys.: Condens. Matter 32, 015502). In our tests it is 0.7 eV too wide in TiO₂, whose shell is empty, and in LiCoO₂, whose cobalt has no moment, it is 6.5 eV where HSE06 gives 4.2.", "Only the nearest neighbours are listed, so longer bonds may be left out.", "The remaining notes are on the crystal's structure and ground state.", "r²SCAN puts Cu's and Ag's filled d levels too high, so such a compound's gap is typically 0.8 to 1.5 eV too narrow, and can close."], "caution": "Some of these results are doubtful; see the notes after them.", "structure": {"cell": {"a": 7.404, "b": 31.432, "c": 6.29}, "sites": [["Ag", "8d", 0.2204, 0, 0], ["Ag", "8e", 0.25, 0.2328, 0.25], ["Zr", "8e", 0.25, 0.1193, 0.25], ["Se", "8f", 0, 0.0756, 0.6623], ["Se", "8f", 0, 0.182, 0.8721], ["O", "8f", 0, 0.0243, 0.7364], ["O", "8f", 0, 0.2353, 0.9161], ["O", "16g", 0.183, 0.0741, 0.491], ["O", "16g", 0.1823, 0.1685, 0.0259], ["F", "8f", 0, 0.0933, 0.1215], ["F", "8f", 0, 0.1453, 0.3869]], "relaxed_in": "r²SCAN", "starting_structure": "a measured one from the Crystallography Open Database"}, "values": {"host_band_gap_eV": 5.54, "stable_charges": [2, 1, 0], "further_charges_may_be_stable": true, "transition_levels": [{"charges": "+2/+1", "above_valence_band_eV": 1.87, "below_conduction_band_eV": 3.67}, {"charges": "+1/0", "above_valence_band_eV": 2.96, "below_conduction_band_eV": 2.58}]}, "ground_state": {"method": "r²SCAN", "program": "our DFT code", "energy_above_hull_meV_per_atom": 0, "magnetic_order": "none"}, "notes_on_the_results": {"notes": ["Charges from +2 to 0 were calculated, in a supercell of 104 atoms whose images lie 9.7 Å apart. There, at one mean-value k-point, away from Γ, VASP relaxed ten defect structures with PBEsol, and then, with r²SCAN, the best at each charge that the defect held. A relaxation stops, often at its first step in the second functional, once it is predicted to gain under 4 meV more in the first or 8 meV in the second, and that gain is counted. One that runs out of steps may have up to 50 meV left. The size correction (after Kumagai and Oba) uses a static permittivity of 8.8 to 10.7 by axis. Of three sites it is on the one that is lowest at a charge of +2, by 0.04 and 0.16 eV in PBEsol. Its other charges were started only there, and on another site its levels may differ. Of the four sites that O has, only three were calculated.", "As the Fermi level rises through the gap, the defect's charge goes from +2 to +1, then 0. (+2/+1) lies 1.87 eV above the valence-band top and 3.67 eV below the conduction-band bottom. (+1/0) lies 2.96 eV above the valence-band top and 2.58 eV below the conduction-band bottom. No negative state was found to be stable in the gap.", "Counting from the valence-band top, the study from r²SCAN's energies, in HSE06's gap of 3.8 eV, has (+2/+1) at 0.80 eV; (+1/0) at 1.68 eV. That puts (+2/+1) 2.95 eV and (+1/0) 2.08 eV below HSE06's conduction-band bottom.", "At a charge of +2, one F atom nearby moves 2.0 Å, into the empty site, and then has 1 Zr at 2.03 Å. At a charge of +1, with one unpaired electron and 75% of the atoms' spin on one Se and one O, one F atom nearby moves 1.1 Å towards the site, and then has 1 Zr at 2.00 Å. At a charge of 0, its nearest Se (at first 1.73 Å away) moves about 0.3 Å inwards.", "At a charge of +1, DD-RSH-CAM leaves a force of 2.5 eV/Å, net of any in the perfect cell, on an atom, so that state might gain up to some tenths of an eV by relaxing.", "No run was made at a negative charge, since the search stops where PBEsol shows no level of the defect's own for more electrons, so such a state isn't ruled out."]}, "run_times": {"this_property": ["Our DFT code, r²SCAN DFPT permittivity and Born charges with their ground state (52 atoms, 32 k-points, further k-points of its own for the field's response): 82 s on 16 vCPUs (AMD EPYC).", "Our DFT code, RPA@r²SCAN dielectric matrix at one q-point with its ground state (52 atoms, 4 k-points, 3,053 empty bands, 100 eV screening cutoff): 4.6 min on 16 vCPUs (AMD EPYC).", "Our DFT code, DD-RSH-CAM single point (52 atoms, 12 k-points): 4.3 min on 32 vCPUs (AMD EPYC).", "Our DFT code, r²SCAN single point (52 atoms, 12 k-points): 22 s on 4 vCPUs (AMD EPYC).", "Our DFT code, HSE06 single point (52 atoms, 12 k-points): 2.9 min on 32 vCPUs (AMD EPYC).", "Our DFT code, r²SCAN single point with band energies (52 atoms, 32 k-points, bands at 4 k-points): 14 s on 16 vCPUs (AMD EPYC).", "Our DFT code, r²SCAN DFPT Γ-point phonons, permittivity and Born charges with their ground state (52 atoms, 32 k-points, further k-points of its own for the field's response): 7.3 min on 16 vCPUs (AMD EPYC).", "pydefect, finite-size charge corrections, 10 runs: 2 to 3 s each on 4 vCPUs (AMD EPYC), summing to 25 s.", "Its runs, timed or not, include those on the perfect crystal, and the semilocal search for the defect's structures."]}}